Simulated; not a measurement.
{"series": "Al0.75Sc0.25N with n anion vacancies and n cation vacancies, in a cell of 48 formula units, stress-free", "what_changes": "the number n", "about": "These values are gathered from the members' own records, and the series may have further members that aren't given here. A pair of members is compared in the methods that have both. The methods disagree on it if two put it in opposite orders, each by more than any stated margin, and it's otherwise too close to tell if one is within that margin. Signs are counted likewise. A percentage is null where the mean size is within the margin. Agreement between methods doesn't show that they're right.", "quantities": [{"quantity": "the rock salt phase's energy over the wurtzite phase's, in meV per formula unit", "methods_and_checks": ["DFT, from structures that the learned potential PET-MAD proposed. Each semilocal functional has its own relaxations, and any other method is a single point on those of r²SCAN+rVV10. Rock salt's cations are always quasi-random. The nearest checks against measurements follow, for r²SCAN+rVV10. The dopant's share past which rock salt is lower than wurtzite, against where it first appears in films: 33% off on 4 values (mark 25%). This missed our marks. It's 49% against 35 to 40% in AlScN, 37% against 58% in ZnMgO, and 19% against 30% in AlCrN."], "members": [{"member": "n = 0 (Al36Sc12N48)", "r²SCAN+rVV10": 157.7, "r²SCAN": 202.4, "PBEsol": 74.5, "LDA": 53.4, "HSE06": 160.3}, {"member": "n = 1 (Al35Sc12N47)", "r²SCAN+rVV10": 119.0, "r²SCAN": 161.6, "PBEsol": 41.7, "LDA": 20.4, "HSE06": 124.0}, {"member": "n = 2 (Al34Sc12N46)", "r²SCAN+rVV10": 91.5, "r²SCAN": 131.9, "PBEsol": 23.8, "LDA": 4.0, "HSE06": 100.0}], "agreement": {"margin": 2.0, "all methods": {"on_each_member's_sign": {"agree": 3, "disagree": 0}, "on_each_pair's_order": {"agree": 3, "disagree": 0}}, "r²SCAN against r²SCAN+rVV10": {"on_each_member's_sign": {"agree": 3, "disagree": 0}, "on_each_pair's_order": {"agree": 3, "disagree": 0}, "mean_difference": 42.6, "mean_absolute_difference_as_percent_of_the_mean_size": 34.7, "mean_absolute_difference_in_changes_between_members_as_percent_of_their_mean_size": 6.5}, "PBEsol against r²SCAN+rVV10": {"on_each_member's_sign": {"agree": 3, "disagree": 0}, "on_each_pair's_order": {"agree": 3, "disagree": 0}, "mean_difference": -76.1, "mean_absolute_difference_as_percent_of_the_mean_size": 62.0, "mean_absolute_difference_in_changes_between_members_as_percent_of_their_mean_size": 23.4}, "LDA against r²SCAN+rVV10": {"on_each_member's_sign": {"agree": 3, "disagree": 0}, "on_each_pair's_order": {"agree": 3, "disagree": 0}, "mean_difference": -96.8, "mean_absolute_difference_as_percent_of_the_mean_size": 78.9, "mean_absolute_difference_in_changes_between_members_as_percent_of_their_mean_size": 25.4}, "HSE06 against r²SCAN+rVV10": {"on_each_member's_sign": {"agree": 3, "disagree": 0}, "on_each_pair's_order": {"agree": 3, "disagree": 0}, "mean_difference": 5.37, "mean_absolute_difference_as_percent_of_the_mean_size": 4.4, "mean_absolute_difference_in_changes_between_members_as_percent_of_their_mean_size": 8.9}}}, {"quantity": "the wurtzite phase's gap, in eV", "methods_and_checks": ["DFT, from structures that the learned potential PET-MAD proposed. Each semilocal functional has its own relaxations, and any other method is a single point on those of r²SCAN+rVV10. The gap counts a defect's level. The nearest checks against measurements follow. The HSE06 gap, against AlScN, AlBN, AlYN and ZnMgO films: 12% off on 13 values (mark 10%); the changes are 39% off; 7 of 8 go the right way. This missed our marks."], "members": [{"member": "n = 0 (Al36Sc12N48)", "r²SCAN+rVV10": 3.93, "r²SCAN": 3.97, "PBEsol": 3.43, "LDA": 3.4, "HSE06": 4.81}, {"member": "n = 1 (Al35Sc12N47)", "r²SCAN+rVV10": 1.57, "r²SCAN": 1.63, "PBEsol": 1.33, "LDA": 1.33, "HSE06": 2.28}, {"member": "n = 2 (Al34Sc12N46)", "r²SCAN+rVV10": 1.96, "r²SCAN": 2.03, "PBEsol": 1.74, "LDA": 1.73, "HSE06": 2.74}], "agreement": {"margin": 0.03, "all methods": {"on_each_member's_sign": {"agree": 3, "disagree": 0}, "on_each_pair's_order": {"agree": 3, "disagree": 0}}, "r²SCAN against r²SCAN+rVV10": {"on_each_member's_sign": {"agree": 3, "disagree": 0}, "on_each_pair's_order": {"agree": 3, "disagree": 0}, "mean_difference": 0.0567, "mean_absolute_difference_as_percent_of_the_mean_size": 2.3, "mean_absolute_difference_in_changes_between_members_as_percent_of_their_mean_size": 1.3}, "PBEsol against r²SCAN+rVV10": {"on_each_member's_sign": {"agree": 3, "disagree": 0}, "on_each_pair's_order": {"agree": 3, "disagree": 0}, "mean_difference": -0.32, "mean_absolute_difference_as_percent_of_the_mean_size": 12.9, "mean_absolute_difference_in_changes_between_members_as_percent_of_their_mean_size": 11.9}, "LDA against r²SCAN+rVV10": {"on_each_member's_sign": {"agree": 3, "disagree": 0}, "on_each_pair's_order": {"agree": 3, "disagree": 0}, "mean_difference": -0.333, "mean_absolute_difference_as_percent_of_the_mean_size": 13.4, "mean_absolute_difference_in_changes_between_members_as_percent_of_their_mean_size": 12.7}, "HSE06 against r²SCAN+rVV10": {"on_each_member's_sign": {"agree": 3, "disagree": 0}, "on_each_pair's_order": {"agree": 3, "disagree": 0}, "mean_difference": 0.79, "mean_absolute_difference_as_percent_of_the_mean_size": 31.8, "mean_absolute_difference_in_changes_between_members_as_percent_of_their_mean_size": 7.2}}}, {"quantity": "the barrier to uniform reversal by the layered hexagonal structure, in meV per formula unit", "methods_and_checks": ["DFT, from structures that the learned potential PET-MAD proposed. Each semilocal functional has its own relaxations, and any other method is a single point on those of r²SCAN+rVV10. A barrier is its top over the starting state, so it leaves out the larger climb from any lower structure on the way. Barriers have no measured values. The nearest checks against measurements follow, for r²SCAN+rVV10. The steepest slope of a uniform reversal's energy against its polarisation, in stress-free cells, against alloy films' coercive fields: 4.0 times as large on 9 values (mark 50%). This missed our marks. In clamped AlScN it's 6 times. Films switch by nuclei and moving walls. That slope's relative changes, against those of coercive fields: the changes are 39% off; 12 of 14 go the right way. This met our marks."], "members": [{"member": "n = 0 (Al36Sc12N48)", "r²SCAN+rVV10": 117.4, "r²SCAN": 126.8, "PBEsol": 85.4, "LDA": 79.8, "HSE06": 115.3}, {"member": "n = 1 (Al35Sc12N47)", "r²SCAN+rVV10": 90.0, "r²SCAN": 100.6, "PBEsol": 62.0, "LDA": 56.0, "HSE06": 89.9}, {"member": "n = 2 (Al34Sc12N46)", "r²SCAN+rVV10": 73.0, "r²SCAN": 81.1, "PBEsol": 50.2, "LDA": 45.9, "HSE06": 74.7}], "agreement": {"margin": 2.0, "all methods": {"on_each_member's_sign": {"agree": 3, "disagree": 0}, "on_each_pair's_order": {"agree": 3, "disagree": 0}}, "r²SCAN against r²SCAN+rVV10": {"on_each_member's_sign": {"agree": 3, "disagree": 0}, "on_each_pair's_order": {"agree": 3, "disagree": 0}, "mean_difference": 9.37, "mean_absolute_difference_as_percent_of_the_mean_size": 10.0, "mean_absolute_difference_in_changes_between_members_as_percent_of_their_mean_size": 5.6}, "PBEsol against r²SCAN+rVV10": {"on_each_member's_sign": {"agree": 3, "disagree": 0}, "on_each_pair's_order": {"agree": 3, "disagree": 0}, "mean_difference": -27.6, "mean_absolute_difference_as_percent_of_the_mean_size": 29.5, "mean_absolute_difference_in_changes_between_members_as_percent_of_their_mean_size": 20.7}, "LDA against r²SCAN+rVV10": {"on_each_member's_sign": {"agree": 3, "disagree": 0}, "on_each_pair's_order": {"agree": 3, "disagree": 0}, "mean_difference": -32.9, "mean_absolute_difference_as_percent_of_the_mean_size": 35.2, "mean_absolute_difference_in_changes_between_members_as_percent_of_their_mean_size": 23.6}, "HSE06 against r²SCAN+rVV10": {"on_each_member's_sign": {"agree": 3, "disagree": 0}, "on_each_pair's_order": {"agree": 3, "disagree": 0}, "mean_difference": -0.167, "mean_absolute_difference_as_percent_of_the_mean_size": 1.4, "mean_absolute_difference_in_changes_between_members_as_percent_of_their_mean_size": 8.6}}}, {"quantity": "the barrier on the lowest free path found, in meV per formula unit", "methods_and_checks": ["DFT, from structures that the learned potential PET-MAD proposed. Each semilocal functional has its own relaxations, and any other method is a single point on those of r²SCAN+rVV10. A barrier is its top over the starting state, so it leaves out the larger climb from any lower structure on the way. On a free path the rows of atoms needn't reverse in step, so its barrier depends on the cell's size. The main method is r²SCAN+rVV10. The other methods have only the saddle that is highest in the main one. Barriers have no measured values. The nearest checks against measurements follow, for r²SCAN+rVV10. The steepest slope of a uniform reversal's energy against its polarisation, in stress-free cells, against alloy films' coercive fields: 4.0 times as large on 9 values (mark 50%). This missed our marks. In clamped AlScN it's 6 times. Films switch by nuclei and moving walls. That slope's relative changes, against those of coercive fields: the changes are 39% off; 12 of 14 go the right way. This met our marks."], "members": [{"member": "n = 0 (Al36Sc12N48)", "r²SCAN+rVV10": 75.2, "r²SCAN": 73.2, "PBEsol": 71.4, "LDA": 73.4, "HSE06": 72.3}, {"member": "n = 1 (Al35Sc12N47)", "r²SCAN+rVV10": 55.9, "r²SCAN": 54.1, "LDA": 53.6, "HSE06": 52.5}, {"member": "n = 2 (Al34Sc12N46)", "r²SCAN+rVV10": 53.8, "r²SCAN": 52.2, "PBEsol": 50.8, "HSE06": 51.7}]}, {"quantity": "the polarisation that reverses by the layered hexagonal structure, in μC/cm²", "methods_and_checks": ["DFT, from structures that the learned potential PET-MAD proposed. Each semilocal functional has its own relaxations, and any other method is a single point on those of r²SCAN+rVV10. The nearest checks against measurements follow, for r²SCAN+rVV10. The polarisation, against the remanent one of AlScN, AlBN, AlYN, AlGdN, GaScN and ZnMgO films: 7% off on 15 values (mark 10%); the changes are 37% off; 6 of 6 go the right way. This met our marks."], "members": [{"member": "n = 0 (Al36Sc12N48)", "r²SCAN+rVV10": 116.9, "r²SCAN": 117.3, "PBEsol": 115.6, "LDA": 116.6}, {"member": "n = 1 (Al35Sc12N47)", "r²SCAN+rVV10": 103.3, "r²SCAN": 103.8, "PBEsol": 101.9, "LDA": 102.4}, {"member": "n = 2 (Al34Sc12N46)", "r²SCAN+rVV10": 94.7, "r²SCAN": 95.6, "PBEsol": 93.3, "LDA": 93.3}], "agreement": {"margin": 0.3, "all methods": {"on_each_member's_sign": {"agree": 3, "disagree": 0}, "on_each_pair's_order": {"agree": 3, "disagree": 0}}, "r²SCAN against r²SCAN+rVV10": {"on_each_member's_sign": {"agree": 3, "disagree": 0}, "on_each_pair's_order": {"agree": 3, "disagree": 0}, "mean_difference": 0.6, "mean_absolute_difference_as_percent_of_the_mean_size": 0.6, "mean_absolute_difference_in_changes_between_members_as_percent_of_their_mean_size": 2.3}, "PBEsol against r²SCAN+rVV10": {"on_each_member's_sign": {"agree": 3, "disagree": 0}, "on_each_pair's_order": {"agree": 3, "disagree": 0}, "mean_difference": -1.37, "mean_absolute_difference_as_percent_of_the_mean_size": 1.3, "mean_absolute_difference_in_changes_between_members_as_percent_of_their_mean_size": 0.5}, "LDA against r²SCAN+rVV10": {"on_each_member's_sign": {"agree": 3, "disagree": 0}, "on_each_pair's_order": {"agree": 3, "disagree": 0}, "mean_difference": -0.867, "mean_absolute_difference_as_percent_of_the_mean_size": 0.8, "mean_absolute_difference_in_changes_between_members_as_percent_of_their_mean_size": 5.0}}}]}